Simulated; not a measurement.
{"formula": "PtAuBi6", "space_group": "R-3", "property": "Mössbauer parameters", "of": {"nucleus": "197Au"}, "method": {"name": "r²SCAN+rVV10", "program": "dft", "known_error": "Those of linear gold(I) were 11 to 38% too small, and those of square-planar gold(III) up to 1.9 mm/s off, most of all where the measured one is near zero."}, "notes": ["Spin–orbit coupling is left out, which can move the gradients at and beside Pt, Au and Bi. In our tests it moved some heavy elements' by next to nothing, and Bi's in Bi₂Se₃ by over half.", "The line was fitted to shifts from −1.47 to +2.45 mm/s, so one outside that range may be further off."], "caution": "The crystal's structure or ground state is in some doubt; see the notes after the results.", "values": {"sites": {"Au": {"isomer_shift_mm_per_s": null, "quadrupole_splitting_mm_per_s": 1.24, "Vzz_1e21_V_per_m2": 11.7, "asymmetry": 0, "Vzz_axis": "along c"}}}, "structure": {"cell": {"a": 6.956, "c": 16.089}, "sites": [["Pt", "3a", 0, 0, 0], ["Au", "3b", 0, 0, 0.5], ["Bi", "18f", 0.0182, 0.2975, 0.752]], "relaxed_in": "r²SCAN+rVV10", "starting_structure": "a calculated one from the Alexandria database"}, "ground_state": {"method": "r²SCAN+rVV10", "program": "dft", "energy_above_hull_meV_per_atom": 60, "magnetic_order": "none"}, "notes_on_the_results": {"notes": ["The parameters are for atoms at rest. Velocities are for the γ ray of 77.3 keV. The splitting has the sign of eQVzz, for the ground level's tabulated quadrupole moment Q of +547 mb (Stone, IAEA, INDC(NDS)-0833, 2021).", "At Au the isomer shift comes out as +3.21 mm/s.", "By Löwdin's projections in the DFT code, Au's d orbitals hold 9.62 electrons, and dxy + dx²−y² − (dxz + dyz)/2 − dz² is −0.06, with z along the axis of Vzz. These counts move charge from anions to cations, so they compare only between sites with like neighbours, and to about 0.03 electron. A positive imbalance makes Vzz more positive, but uneven p orbitals, which aren't counted, often outweigh it.", "The isomer shift is against a source in Pt, from the density at the nucleus by a straight line that is fitted to the measured shifts of 12 sites. It misses those by nearly a fifth of their range, so the shift isn't given as a value.", "The remaining notes are on the crystal's structure and ground state.", "Spin–orbit coupling takes the ground state's density of states at the Fermi level from 0.44 to 0.63 per eV per atom. So large a change may come from a sharp peak, and is then unreliable."]}, "run_times": {"this_property": ["r²SCAN+rVV10 single point with electric field gradients (8 atoms, 12×12×12 k-mesh): 57 s on 16 vCPUs (Intel Xeon).", "r²SCAN+rVV10 single point with electric field gradients on a coarser k-mesh as a check (8 atoms, 10×10×10 k-mesh): 56 s on 4 vCPUs (Intel Xeon).", "r²SCAN+rVV10 single point (8 atoms, 432 k-points): 13 s on 16 vCPUs (Intel Xeon).", "Together these used 22 vCPU-minutes."]}}